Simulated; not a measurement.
{"formula": "In4Se3", "space_group": "Pnnm", "property": "point defect", "of": {"defect": "In vacancy", "site": ["In", "4g", 0.1048, 0.4253, 0]}, "method": {"name": "HSE06 supercell at one k-point, with the atoms held where r²SCAN+rVV10 left them after a search in PBEsol, and corrected for its size", "program": "VASP 6.6.1, with our DFT code for the band gap and the permittivities, and pydefect 0.10.1 for the correction", "known_error": "This sort of defect wasn't checked systematically, but donors' levels deeper than 0.1 eV were 0.3 eV from measured ones on average, and anion vacancies' 0.5 eV."}, "notes": ["A shallow level's depth isn't the hybrid's own, since the model takes its mass and permittivity from the study in r²SCAN."], "caution": "Some of these results are doubtful; see the notes after them.", "values": {"host_band_gap_eV": 0.6, "stable_charges": [0, -1], "transition_levels": [{"charges": "0/-1", "above_valence_band_eV": 0.0, "below_conduction_band_eV": 0.6, "kind": "shallow acceptor"}]}, "structure": {"cell": {"a": 12.369, "b": 15.302, "c": 4.099}, "sites": [["In", "4g", 0.0251, 0.1865, 0], ["In", "4g", 0.1048, 0.4253, 0], ["In", "4g", 0.1434, 0.0327, 0], ["In", "4g", 0.1607, 0.7099, 0], ["Se", "4g", 0.3432, 0.4241, 0], ["Se", "4g", 0.3484, 0.0957, 0], ["Se", "4g", 0.3609, 0.7704, 0]], "relaxed_in": "r²SCAN+rVV10", "starting_structure": "a calculated one from the Materials Project"}, "ground_state": {"method": "r²SCAN+rVV10", "program": "our DFT code", "energy_above_hull_meV_per_atom": 9, "magnetic_order": "none"}, "notes_on_the_results": {"notes": ["Charges from +3 to −1 were calculated, in a supercell of 84 atoms whose images lie 12.3 Å apart. There, at one mean-value k-point, away from Γ, VASP relaxed 13 defect structures with PBEsol, and then, with r²SCAN+rVV10, the best at each charge that the defect held. A relaxation stops, often at its first step in the second functional, once it is predicted to gain under 4 meV more in the first or 8 meV in the second, and that gain is counted. One that runs out of steps may have up to 50 meV left. The size correction (after Kumagai and Oba) uses a static permittivity of 22 to 31 by axis, from our DFT code's perturbation theory with r²SCAN. That functional gives this crystal a direct gap of only 0.44 eV, so the permittivity is a rough one, from a coarse k-mesh that avoids the points of high symmetry. Of three sites it is on the one that is lowest at a charge of +1, by 1.10 and 1.23 eV in PBEsol. Its other charges were started only there, and on another site its levels may differ. Of the four sites that In has, only three were calculated.", "VASP then ran HSE06 on two of the defect's structures and on the perfect cell, with the atoms held. Those are the states that were stable in r²SCAN or might become so, and the hybrid hasn't tested any other charge. The valence-band top is the perfect cell's highest level, moved by r²SCAN's step from its k-point to the true top, and the gap of 0.6 eV is HSE06's by our DFT code.", "As the Fermi level rises through the gap, the defect's charge goes from 0 to −1. (0/−1) is shallow: no deeper state of its hole was found, and a hydrogen-like model with a calculated band mass of 0.29 free-electron masses binds it by under 0.01 eV. No positive state was found to be stable in the gap.", "Counting from the valence-band top, the study from r²SCAN+rVV10's energies, in the same gap, has (0/−1) shallow, under 0.01 eV from the valence-band top by a hydrogen-like model.", "At a charge of −1, its 5 nearest Se (at first 2.95 to 3.37 Å away) move by under 0.05 Å on average, and its nearest In (at first 3.46 Å away) moves about 0.1 Å inwards.", "In HSE06 some of the charge is in a band at a charge of 0, so that state is left out.", "These further numbers aren't settled. A state at a charge of 0 isn't counted, since some of the charge is in a band. If it is counted, then by HSE06's own states, at 0 and −1, (0/−1) lies 0.17 eV inside the valence band. The energy of so spread a hole depends on the cell. At its one k-point, the perfect crystal's highest filled level lies 0.27 eV below the valence-band top, and the hole gains up to 0.06 eV by exchange with itself.", "The remaining notes are on the crystal's structure and ground state.", "In r²SCAN+rVV10, a gap as narrow as this crystal's is often half the real one, or less."]}, "run_times": {"this_property": ["Our DFT code, r²SCAN single point (28 atoms, 12 k-points): 23 s on 4 vCPUs (AMD EPYC).", "Our DFT code, r²SCAN single point (28 atoms, 60 k-points): 19 s on 16 vCPUs (AMD EPYC).", "Our DFT code, r²SCAN single point with band energies, 4 runs (28 atoms, 32 k-points): from 16 s (bands at 7 k-points) to 42 s (bands at 70 k-points) on 16 vCPUs (AMD EPYC), summing to 95 s.", "Our DFT code, r²SCAN single point with band energies (28 atoms, 24 k-points, bands at 4 k-points): 49 s on 4 vCPUs (Intel Xeon Platinum 8488C).", "Our DFT code, HSE06 single point with band energies (28 atoms, 12 k-points, bands at 3 k-points): 3.5 min on 32 vCPUs (Intel Xeon).", "Our DFT code, r²SCAN DFPT permittivity and Born charges with their ground state (28 atoms, 12 k-points): 12 min on 16 vCPUs (AMD EPYC).", "Our DFT code, r²SCAN DFPT Γ-point phonons with their ground state (28 atoms, 12 k-points): 4.1 min on one H100 GPU.", "pydefect, finite-size charge corrections, 13 runs: 2 to 3 s each on 4 vCPUs, summing to 27 s.", "Its runs, timed or not, include those on the perfect crystal, and the semilocal search for the defect's structures."]}}